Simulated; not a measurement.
{"stack_from_the_bottom_up": "Os(0001) | Ru(0001)", "subject": "The electrical resistance and the adhesion of a clean, sharp join of two conductors, as at the floor of a via in a chip's wiring.", "series": ["Sharp joins with Os(0001) (what changes is the other conductor, and with it the match of the lattices)", "Sharp joins with Ru(0001) (what changes is the other conductor, and with it the match of the lattices)"], "method": {"structure": "Plane-wave PAW r²SCAN in our DFT code, at 0 K, with a smooth cutoff centred on 540 eV and no spin–orbit coupling. The slab has 40 atoms and 26 Å², with vacuum beyond it and a dipole correction. Its crystals share one plane lattice, at which each bulk was relaxed along the normal. Each lead's outer planes keep that bulk's spacing, and the upper ones move as one block. The rest was relaxed with 28 k-points in the plane and 0.2 eV of Gaussian smearing, without spin.", "search": "The learned potentials PET-MAD-XS and PET-MAD proposed forms, in 360 relaxations and short anneals. Those varied each crystal's translation and twin, and the number of each lead's atoms at its face (by whole formula units), which come from or go to its bulk. 2 of 2 independent searches ended within 0.01 J/m² of PET-MAD's lowest. r²SCAN relaxed 1 form, and the lowest that kept both leads' crystals whole is given. The faces, their terminations and orientation, and the repeat were chosen, and not searched. The interfaces were kept sharp, so mixing and reaction weren't tried.", "resistance": "Landauer transmission at zero bias between two semi-infinite perfect crystals, from plane-wave PAW DFT in our DFT code, in r²SCAN, PBEsol, LAK (the meta-GGA of Lebeda, Aschebrock and Kümmel) and PBEsol+SOC (with spin–orbit coupling), all on one structure. The junction's potential comes from a slab of 84 atoms, with about 15 Å or more of each crystal, k-points that span 38 Å or more, a Gaussian smearing of 0.1 eV and no search for lower electronic states. Each crystal's potential comes from a bulk run of its own. The plane waves fade out smoothly around 540 eV in r²SCAN, 360 eV in PBEsol, 570 eV in LAK and 360 eV in PBEsol+SOC. The conductance per area, G, is averaged over the electrons' energies at 300 K, with the atoms at rest, and is summed over 202 inequivalent k-points in r²SCAN, on a fixed mesh of 20×20. With G₁ and G₂ the perfect crystals' ballistic conductances, the specific resistance is 1/G − (1/G₁ + 1/G₂)/2, a formula that takes the arriving electrons' directions to be randomised. 1 fΩ m² is 10⁻¹⁵ Ω m².", "adhesion": "The work of adhesion parts two materials. A bare lead is left with a perfect, pure face, for which any atoms come from or go to its bulk. Each half keeps the stack's plane lattice, and was shaken and relaxed by r²SCAN, with no search for reconstructions. The energies are single points with 66 k-points and 0.15 eV of smearing, extrapolated to none, each with a search for lower electronic states, which tries other magnetic orders in r²SCAN only. PBEsol and RPBE use r²SCAN's structures, scaled evenly to their own mean volume of the two leads."}, "checks_and_errors": {"resistance": "This method missed its lab check. On sharp joins of 27 pairs of elemental metals, the main method differed from the resistances measured in cold, mostly sputtered multilayers by a factor of 1.8 on average, with 16 too high, and several off by over threefold. A magnet counted by a quarter of the sum of its two spins' resistances. Without the 4 pairs that mix most in those samples the mean factor was 1.6. Where two pairs' measurements differ by over 75%, it ordered them rightly 83% of the time. Through a layer of h-BN it was many orders of magnitude under the one measurement, whose transferred sheet may not have been in clean contact. We found no usable measurement for a conducting liner, a residue or a compound's join. As a second code, SIESTA with TBtrans repeated 88 of our smaller junctions in PBEsol, on the same structures and by the same formula. Of those, 53 had a liner or residue, and 81 were drawn at random. It gave no result on 2 more. It hadn't finished 2 more. Our DFT code's whole resistance differed from SIESTA's by a median 1.9%, and by at most 17%.", "adhesion": "Works of adhesion missed our lab check, on 12 similar pairs, nearly all with Cu. Clean cells at 0 K differed from the measurements, most of which were made hot, by 99% of their size on average (10 too high).", "our_tests_of_these_stacks": "In 12 stacks, longer leads with refined k-points moved the resistance by under 4%, but by 9% through graphene. In eight, denser k-points moved the work by under 1%. Relaxing 4 Å more of each lead moved the work by up to 3%, and the resistance by up to 4% in six joins and by 5, 9 and 21% through three crystalline films. In 12 joins drawn at random, a search of twice the effort from another seed found a form over 0.01 J/m² lower once, by 0.02 J/m². Another orientation can change both values far more.", "limits": "A real join is often rough, mixed or contaminated. A small repeat has no widely spaced misfit dislocations, and fixes the crystals' orientation and strain."}, "layers_in_r²SCAN": {"lower Os": {"crystal": "hcp", "surface_cells": 4, "principal_strains_in_the_plane_percent": [-0.6, -0.6], "strain_along_the_normal_percent": 0.3}, "upper Ru": {"crystal": "hcp", "surface_cells": 4, "principal_strains_in_the_plane_percent": [0.6, 0.6], "strain_along_the_normal_percent": -0.3, "least_angle_between_its_closest_rows_and_those_of_the_crystal_below_deg": 0}, "atoms_added_to_the_lower_and_the_upper_lead's_perfect_face": [0, 0]}, "resistance": {"by_method": {"r²SCAN": {"specific_resistance_fOhm_m2": 0.0764, "conductance_per_fOhm_m2": 1.371, "perfect_crystal's_ballistic_conductance_per_fOhm_m2": {"lower Os": 1.43, "upper Ru": 1.65}, "percent_of_channels_reflected": {"lower Os": 3.88, "upper Ru": 17.1}, "percent_that_must_reflect_for_want_of_a_channel_at_the_same_wavevector_of_this_cell": {"lower Os": 1.0, "upper Ru": 15.0}, "change_in_the_resistance_on_every_other_k_point_percent": -0.8}, "PBEsol": {"specific_resistance_fOhm_m2": 0.0742, "conductance_per_fOhm_m2": 1.375, "perfect_crystal's_ballistic_conductance_per_fOhm_m2": {"lower Os": 1.43, "upper Ru": 1.64}, "percent_of_channels_reflected": {"lower Os": 3.97, "upper Ru": 16.4}, "percent_that_must_reflect_for_want_of_a_channel_at_the_same_wavevector_of_this_cell": {"lower Os": 1.0, "upper Ru": 14.0}, "change_in_the_resistance_on_every_other_k_point_percent": 3.1}, "LAK": {"specific_resistance_fOhm_m2": 0.0856, "conductance_per_fOhm_m2": 1.35, "perfect_crystal's_ballistic_conductance_per_fOhm_m2": {"lower Os": 1.41, "upper Ru": 1.66}, "percent_of_channels_reflected": {"lower Os": 4.51, "upper Ru": 18.6}, "percent_that_must_reflect_for_want_of_a_channel_at_the_same_wavevector_of_this_cell": {"lower Os": 1.0, "upper Ru": 16.0}, "change_in_the_resistance_on_every_other_k_point_percent": 2.0}, "PBEsol+SOC": {"specific_resistance_fOhm_m2": 0.0893, "conductance_per_fOhm_m2": 1.323, "perfect_crystal's_ballistic_conductance_per_fOhm_m2": {"lower Os": 1.39, "upper Ru": 1.63}, "percent_of_channels_reflected": {"lower Os": 4.81, "upper Ru": 18.8}, "percent_that_must_reflect_for_want_of_a_channel_at_the_same_wavevector_of_this_cell": {"lower Os": 1.0, "upper Ru": 16.0}, "change_in_the_resistance_on_every_other_k_point_percent": -2.2}}, "range_across_methods_as_percent_of_their_mean": 18.5, "what_it_adds_to_a_via_of_10_by_10_nm_in_r²SCAN_ohm": 0.764, "specific_resistance_if_the_join_scattered_every_electron_at_random_from_r²SCAN's_leads_fOhm_m2": 0.653}, "adhesion": {"lower Os | upper Ru": {"work_of_adhesion_J_m2": {"r²SCAN": 6.18, "PBEsol": 6.55, "RPBE": 5.31}, "work_functions_of_the_parted_faces_in_r²SCAN_eV": {"lower half": 5.31, "upper half": 4.93}}}, "with_copper_for_comparison": {"Os(0001) | Cu(111)": {"specific_resistance_fOhm_m2": {"r²SCAN": 1.41, "PBEsol": 1.38, "LAK": 1.51, "PBEsol+SOC": 1.36}, "work_of_adhesion_J_m2": {"r²SCAN": 3.6, "PBEsol": 3.83, "RPBE": 2.84}}, "Cu(111) | Ru(0001)": {"specific_resistance_fOhm_m2": {"r²SCAN": 1.05, "PBEsol": 1.06, "LAK": 1.04}, "work_of_adhesion_J_m2": {"r²SCAN": 3.33, "PBEsol": 3.56, "RPBE": 2.57}}}, "bonds_and_charges_in_r²SCAN": {"lower Os | upper Ru": {"spacing_of_the_two_first_layers_A": 2.13, "their_ranges_of_heights_A": [0.0, 0.0], "pairs_of_the_two_materials": {"Os-Ru": {"shortest_A": 2.65, "within_3.47_A": {"per_nm2": 46.8, "mean_A": 2.65}}}, "atoms_at_the_interface": {"lower Os": {"Os": {"atoms": 4, "mean_bader_charge_e": -0.02}}, "upper Ru": {"Ru": {"atoms": 4, "mean_bader_charge_e": 0.03}}}}, "the leads' deeper relaxed planes": {"lower Os": {"Os": {"atoms": 8, "mean_bader_charge_e": -0.01}}, "upper Ru": {"Ru": {"atoms": 8, "mean_bader_charge_e": -0.01}}}, "net_bader_charge_e_per_nm2": {"lower Os": -0.4, "upper Ru": 0.4}}, "structure": {"about": "The relaxed slab. Its first 8 atoms and its next 8 are perfect crystal, which the lower and the upper lead continue.", "cell_A": [[5.4426, 0.0, 0.0], [-2.7213, 4.7134, 0.0], [0.0, 0.0, 33.0]], "atoms_A": [["Os", 0.0, 0.0, 8.665], ["Os", -1.361, 2.357, 8.665], ["Os", 2.721, 0.0, 8.665], ["Os", 1.361, 2.357, 8.665], ["Os", -1.361, 3.928, 6.5], ["Os", 0.0, 1.571, 6.5], ["Os", 1.361, 3.928, 6.5], ["Os", 2.721, 1.571, 6.5], ["Ru", 2.72, 1.574, 23.682], ["Ru", -0.001, 1.574, 23.682], ["Ru", -1.361, 3.93, 23.682], ["Ru", 1.36, 3.93, 23.682], ["Ru", -1.361, 2.359, 25.806], ["Ru", 1.36, 2.359, 25.806], ["Ru", 2.72, 0.002, 25.806], ["Ru", -0.001, 0.002, 25.806], ["Os", -1.36, 3.928, 15.163], ["Os", 0.001, 1.571, 15.163], ["Os", 1.361, 3.928, 15.163], ["Os", 2.722, 1.571, 15.163], ["Os", 0.003, -0.001, 13.006], ["Os", -1.358, 2.356, 13.006], ["Os", 2.724, -0.001, 13.006], ["Os", 1.363, 2.356, 13.006], ["Os", -1.361, 3.927, 10.817], ["Os", -0.001, 1.571, 10.817], ["Os", 1.36, 3.927, 10.817], ["Os", 2.721, 1.571, 10.817], ["Ru", -1.36, 2.356, 17.296], ["Ru", 1.361, 2.356, 17.296], ["Ru", 2.721, -0.001, 17.296], ["Ru", 0.0, -0.001, 17.296], ["Ru", 2.719, 1.571, 19.437], ["Ru", -0.003, 1.571, 19.437], ["Ru", -1.363, 3.928, 19.437], ["Ru", 1.358, 3.928, 19.437], ["Ru", -1.362, 2.356, 21.571], ["Ru", 1.36, 2.356, 21.571], ["Ru", 2.72, 0.0, 21.571], ["Ru", -0.001, 0.0, 21.571]]}, "run_times": ["r²SCAN relaxation of a bulk crystal, in our DFT code (2 atoms): 9 s on 16 vCPUs (Intel Xeon).", "r²SCAN relaxation of a bulk crystal, in our DFT code (2 atoms): 13 s on 8 vCPUs (AMD EPYC).", "r²SCAN relaxation of the bulk crystals on their common plane lattice, in our DFT code (2 atoms): 27 s on 16 vCPUs (Intel Xeon).", "search for the stack's forms with the learned potentials PET-MAD-XS and PET-MAD, 2 runs (40 atoms): 164 to 226 s each on 16 vCPUs (AMD EPYC, Intel Xeon).", "r²SCAN relaxation of the stack, in our DFT code (40 atoms): 347 s on 16 vCPUs (Intel Xeon).", "r²SCAN single point, in our DFT code, 3 runs (20 to 40 atoms): 373 to 517 s each on 16 vCPUs (AMD EPYC, Intel Xeon).", "r²SCAN relaxation of one of the parted halves, in our DFT code, 2 runs (20 atoms): 44 to 75 s each on 16 vCPUs (Intel Xeon).", "PBEsol relaxation of a bulk crystal, in our DFT code, 2 runs (2 atoms): 8 to 18 s each on 16 vCPUs (AMD EPYC, Intel Xeon).", "PBEsol single point, in our DFT code, 3 runs (20 to 40 atoms): 139 to 385 s each on 16 vCPUs (Intel Xeon).", "RPBE relaxation of a bulk crystal, in our DFT code, 2 runs (2 atoms): 6 to 20 s each on 16 vCPUs (AMD EPYC, Intel Xeon).", "RPBE single point, in our DFT code, 3 runs (20 to 40 atoms): 113 to 321 s each on 16 vCPUs (AMD EPYC, Intel Xeon).", "r²SCAN transmission in our DFT code (84 atoms): 454 s on 32 vCPUs (AMD EPYC).", "PBEsol transmission in our DFT code (84 atoms): 455 s on 32 vCPUs (Intel Xeon).", "LAK transmission in our DFT code (84 atoms): 578 s on 32 vCPUs (AMD EPYC).", "PBEsol+SOC transmission in our DFT code (84 atoms): 177 s on one H100."]}